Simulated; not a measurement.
{"formula": "C12H16Cl3N8Ru", "space_group": "C2/c", "property": "electric field gradients and quadrupole couplings", "method": {"name": "r²SCAN+rVV10", "program": "dft", "known_error": "In our tests on 74 crystals, none a known magnet or with a U, 83 quadrupole couplings lay typically 10% from the measured ones, but small ones can be far off, and in four salts with nearly degenerate d orbitals Fe's Mössbauer splittings were mostly 1.6 to 3 times too large."}, "notes": ["The gradients are for atoms at rest. Vzz is the tensor's principal value of largest size. A coupling is the size of eQVzz/h, for the isotope's tabulated quadrupole moment Q (Stone, IAEA, INDC(NDS)-0833, 2021). A site's number counts its element's sites in the structure's order.", "The gradients are those of the magnetic state, whose order, uneven filling of the orbitals or slight distortion can give a site a gradient or an asymmetry that the structure's symmetry forbids. Where it makes a site's atoms differ, the largest is given. An NQR line leaves out the hyperfine field of that order, which would split it.", "Our tests had no ²H, and no ¹⁴N in a molecule. Where water or a CH₃, NH₃ or NH₄ group turns, a measured coupling is an average, and can be far smaller.", "The remaining notes are on the crystal's structure and ground state.", "Without a U, the gap in r²SCAN+rVV10 of a compound with moments on an open d shell can be several times too narrow.", "r²SCAN+rVV10 can choose the wrong magnetic order, or give one to a crystal that really has none."], "caution": "Some of these results are doubtful; see the notes after them.", "structure": {"cell": {"a": 9.544, "b": 18.481, "c": 9.643, "beta": 89.65}, "sites": [["Ru", "4e", 0, 0.1339, 0.25], ["C", "8f", 0.0846, 0.1705, 0.5517], ["C", "8f", 0.0959, 0.3472, 0.931], ["C", "8f", 0.1792, 0.1509, 0.6505], ["C", "8f", 0.1953, 0.3289, 0.8352], ["C", "8f", 0.2102, 0.0925, 0.0257], ["C", "8f", 0.224, 0.0914, 0.4578], ["N", "8f", 0.1136, 0.1327, 0.4317], ["N", "8f", 0.1576, 0.3964, 0.0174], ["N", "8f", 0.184, 0.1331, 0.1365], ["N", "8f", 0.2336, 0.3984, 0.411], ["H", "8f", -0.011, 0.3304, 0.9461], ["H", "8f", -0.0019, 0.2078, 0.5565], ["H", "8f", 0.1088, 0.4232, 0.0975], ["H", "8f", 0.1371, 0.0562, 0.9766], ["H", "8f", 0.1551, 0.4264, 0.3627], ["H", "8f", 0.1922, 0.167, 0.7569], ["H", "8f", 0.1911, 0.292, 0.7489], ["H", "8f", 0.2248, 0.4441, 0.6155], ["Cl", "4e", 0, 0.0071, 0.25], ["Cl", "4e", 0, 0.2605, 0.25], ["Cl", "4e", 0, 0.4881, 0.25]], "relaxed_in": "r²SCAN+rVV10", "starting_structure": "a measured one from the Crystallography Open Database"}, "values": {"sites": {"Ru": {"Vzz_1e21_V_per_m2": -26.8, "asymmetry": 0.4, "isotope": "101Ru", "quadrupole_coupling_size_MHz": 298, "highest_NQR_line_MHz": 86.6}, "C1": {"Vzz_1e21_V_per_m2": -1.93, "asymmetry": 0.29}, "C2": {"Vzz_1e21_V_per_m2": -2.35, "asymmetry": 0.46}, "C3": {"Vzz_1e21_V_per_m2": -2.26, "asymmetry": 0.47}, "C4": {"Vzz_1e21_V_per_m2": -2.03, "asymmetry": 0.3}, "C5": {"Vzz_1e21_V_per_m2": -2.01, "asymmetry": 0.14}, "C6": {"Vzz_1e21_V_per_m2": -1.79, "asymmetry": 0.26}, "N1": {"Vzz_1e21_V_per_m2": -3.77, "asymmetry": 0.75, "isotope": "14N", "quadrupole_coupling_size_MHz": 1.86, "highest_NQR_line_MHz": 1.74}, "N2": {"Vzz_1e21_V_per_m2": -3.85, "asymmetry": 0.5, "isotope": "14N", "quadrupole_coupling_size_MHz": 1.9, "highest_NQR_line_MHz": 1.67}, "N3": {"Vzz_1e21_V_per_m2": -3.46, "asymmetry": 0.93, "isotope": "14N", "quadrupole_coupling_size_MHz": 1.71, "highest_NQR_line_MHz": 1.68}, "N4": {"Vzz_1e21_V_per_m2": -4.01, "asymmetry": 0.47, "isotope": "14N", "quadrupole_coupling_size_MHz": 1.98, "highest_NQR_line_MHz": 1.72}, "H1": {"Vzz_1e21_V_per_m2": 2.99, "asymmetry": 0.11, "isotope": "2H", "quadrupole_coupling_size_MHz": 0.207, "highest_NQR_line_MHz": 0.16}, "H2": {"Vzz_1e21_V_per_m2": 2.99, "asymmetry": 0.09, "isotope": "2H", "quadrupole_coupling_size_MHz": 0.207, "highest_NQR_line_MHz": 0.16}, "H3": {"Vzz_1e21_V_per_m2": 2.92, "asymmetry": 0.16, "isotope": "2H", "quadrupole_coupling_size_MHz": 0.202, "highest_NQR_line_MHz": 0.159}, "H4": {"Vzz_1e21_V_per_m2": 2.79, "asymmetry": 0.11, "isotope": "2H", "quadrupole_coupling_size_MHz": 0.193, "highest_NQR_line_MHz": 0.15}, "H5": {"Vzz_1e21_V_per_m2": 2.96, "asymmetry": 0.15, "isotope": "2H", "quadrupole_coupling_size_MHz": 0.205, "highest_NQR_line_MHz": 0.161}, "H6": {"Vzz_1e21_V_per_m2": 3.0, "asymmetry": 0.11, "isotope": "2H", "quadrupole_coupling_size_MHz": 0.208, "highest_NQR_line_MHz": 0.161}, "H7": {"Vzz_1e21_V_per_m2": 2.98, "asymmetry": 0.09, "isotope": "2H", "quadrupole_coupling_size_MHz": 0.206, "highest_NQR_line_MHz": 0.159}, "H8": {"Vzz_1e21_V_per_m2": 2.84, "asymmetry": 0.1, "isotope": "2H", "quadrupole_coupling_size_MHz": 0.196, "highest_NQR_line_MHz": 0.152}, "Cl1": {"Vzz_1e21_V_per_m2": 14.7, "asymmetry": 0.31, "Vzz_axis": "along b (towards a neighbouring Ru)", "isotope": "35Cl", "quadrupole_coupling_size_MHz": 29.0, "highest_NQR_line_MHz": 14.7}, "Cl2": {"Vzz_1e21_V_per_m2": 15.0, "asymmetry": 0.51, "Vzz_axis": "along b (towards a neighbouring Ru)", "isotope": "35Cl", "quadrupole_coupling_size_MHz": 29.5, "highest_NQR_line_MHz": 15.4}, "Cl3": {"Vzz_1e21_V_per_m2": -1.14, "asymmetry": 0.87, "Vzz_axis": "along b", "isotope": "35Cl", "quadrupole_coupling_size_MHz": 2.26, "highest_NQR_line_MHz": 1.26}}}, "ground_state": {"method": "r²SCAN+rVV10", "program": "dft", "energy_above_hull_meV_per_atom": 185, "magnetic_order": "antiferromagnetic", "kind_of_order_is_decided_in_this_method": false}, "notes_on_the_results": {"notes": ["By Löwdin's projections, Cl1's p orbital along the axis of Vzz holds 1.66 electrons, and the two across it 1.93 each on average; Cl2's p orbital along the axis of Vzz holds 1.67 electrons, and the two across it 1.93 each on average; Cl3's p orbital along the axis of Vzz holds 1.90 electrons, and the two across it 1.88 each on average. These counts move charge from anions to cations, so they compare only between sites with like neighbours, and to about 0.03 electron. In our tests such counts followed large changes of a gradient, but not always those of about 10%.", "Where the asymmetry is near 1, Vzz's sign and axis say little.", "The remaining notes are on the crystal's structure and ground state.", "The magnetic order is undecided, since the lowest states are too close to rank with confidence.", "The gap depends on the order: in r²SCAN+rVV10 and on the same k-points, another state, with a net moment of 1.0 μB per formula unit, has a gap that is 0.11 eV narrower.", "The ground state leaves out spin–orbit coupling, which is strong on Ru, and can change or remove the moments, and with them the order and any gap."]}, "run_times": {"this_property": ["r²SCAN+rVV10 single point with electric field gradients (80 atoms, 48 k-points, spin-polarised): 7.6 min on 16 vCPUs (Intel Xeon).", "r²SCAN+rVV10 single point (80 atoms, 48 k-points, spin-polarised): 8.9 min on 16 vCPUs (Intel Xeon).", "Together these used 4.4 vCPU-hours."]}}